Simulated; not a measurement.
{"formula": "LaSnGe", "space_group": "Cmcm", "property": "relaxed structure and formation energy", "method": {"name": "r²SCAN", "program": "dft", "known_error": "On alloys and other crystals with few anions or none in our tests, it missed measured formation enthalpies by 0.05 eV per atom and volumes by 1.5% on average. Its competing phases and elements may have used any of our builds. Put on one zero, their energies agreed within 0.13 meV per atom in nine of ten, but about one magnetic run in fifty ended in another state."}, "notes": ["A learned potential took the relaxation's first steps, and DFT finished it. No distortion of lower symmetry was looked for, except any that an order of spins or orbitals brings, so the crystal may be unstable against one.", "The values with spin–orbit coupling rest on a further run, with no atom moved. All the others leave it out.", "The hull is built from a list of measured and predicted phases of these elements, in the same method. Most of those were relaxed by a learned potential and then loosely by DFT, which in a few left the potential's cell as it was.", "The states at the Fermi level are averaged over about 0.1 eV.", "The formation energy is relative to double hcp La, grey Sn and diamond Ge.", "r²SCAN puts grey tin, the reference for Sn, about 0.1 eV per atom too far below white tin, the metal (against the real difference in Mehl et al., arXiv:2010.07168). So a metal's formation energy can be about 0.1 eV too high for each Sn atom, as our fit to measured intermetallics also finds, with a wide scatter. That changes its energy above the hull only where elemental Sn is a competing phase."], "values": {"formation_energy_eV_per_atom": -0.659, "energy_above_hull_meV_per_atom": 96, "cohesive_energy_eV_per_atom": 4.35, "band_gap_eV": 0.0, "states_at_fermi_level_per_eV_per_atom": 0.62, "unenhanced_sommerfeld_coefficient_mJ_per_K2_per_mol_of_atoms": 1.47, "density_g_per_cm3": 6.74, "volume_Å3_per_atom": 27.13, "magnetic_order": "none", "formation_energy_with_spin_orbit_eV_per_atom": -0.661, "band_gap_with_spin_orbit_eV": 0.0, "states_at_fermi_level_with_spin_orbit_per_eV_per_atom": 0.62, "dimensions_of_bonding": 3, "is_polar": false, "nearest_neighbours_Å": {"Ge–Ge": 2.56, "La–Ge": 3.12, "Sn–Sn": 3.13}, "neighbours": {"La": "6 Ge (4 at 3.12 and 2 at 3.38 Å), 5 Sn (1 at 3.43 and 4 at 3.77 Å) and 2 La at 4.04 Å", "Sn": "4 Sn at 3.13 Å, 1 Ge at 3.40 Å and 5 La (1 at 3.43 and 4 at 3.77 Å)", "Ge": "2 Ge at 2.56 Å (104° apart), 6 La (4 at 3.12 and 2 at 3.38 Å) and 1 Sn at 3.40 Å"}, "lowest_mixture_of_other_formulas": [{"formula": "La3Ge5", "space_group": "Fdd2", "share_of_atoms": 0.533, "formation_energy_eV_per_atom": -0.855, "structure_is_from": "the Materials Project"}, {"formula": "La2Sn5", "space_group": "Cmmm", "share_of_atoms": 0.467, "formation_energy_eV_per_atom": -0.641, "structure_is_from": "the Materials Project"}], "energy_above_that_mixture_meV_per_atom": 96}, "structure": {"cell": {"a": 4.27, "b": 18.887, "c": 4.037}, "sites": [["La", "4c", 0, 0.0967, 0.25], ["Sn", "4c", 0, 0.2784, 0.25], ["Ge", "4c", 0, 0.4583, 0.25]], "relaxed_in": "r²SCAN", "before_relaxation": {"source": "a calculated one from the Alexandria database", "space_group": "Cmcm", "cell": {"a": 4.308, "b": 18.613, "c": 4.062}, "sites": [["La", "4c", 0, 0.0963, 0.25], ["Sn", "4c", 0, 0.2821, 0.25], ["Ge", "4c", 0, 0.4563, 0.25]]}}, "notes_on_the_results": {"notes": ["Another structure of this formula, one built by analogy with a form of GdSnGe, in space group Cmcm too but with its atoms arranged differently, lies 74 meV per atom below the crystal. That structure has a formation energy of −0.734 eV per atom and 27.5 Å³ per atom, and is listed with 6 atoms in its primitive cell. On its own mesh of k-points, that structure's gap is zero in r²SCAN.", "No lower state came from starting with parallel or opposed spins."]}, "run_times": {"relaxation_and_ground_state": ["The learned potential PET-MAD, first guess at the structure, which DFT may not use (6 atoms): 12 s on 4 vCPUs (AMD EPYC).", "r²SCAN single point, 10 runs (6 atoms): from 7 s (200 k-points, light settings) to 17 s (243 k-points, spin-polarised, light settings) on 4 vCPUs (AMD EPYC), summing to 1.8 min.", "r²SCAN single point, 4 runs (12 atoms, spin-polarised, light settings): from 7 s (100 k-points) to 16 s (144 k-points) on 16 vCPUs, summing to 40 s.", "r²SCAN relaxation, 2 runs (6 atoms): 15 s (270 k-points, 6 steps) and 41 s (540 k-points, 5 steps) on 16 vCPUs.", "r²SCAN single point with band energies (6 atoms, 270 k-points, bands at 238 k-points): 7 s on 16 vCPUs (AMD EPYC).", "r²SCAN single point with density of states (6 atoms, 140 k-points, 1,120-point k-mesh for the density of states): 13 s on 4 vCPUs (AMD EPYC).", "r²SCAN+SOC single point with density of states (6 atoms, 140 k-points, 1,120-point k-mesh for the density of states): 21 s on 16 vCPUs (AMD EPYC).", "Together these used 42 vCPU-minutes."]}}